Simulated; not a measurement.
{"material": "amorphous SiO₂/largely crystalline HfO₂ with an oxide layer of 50% U and 50% Zr", "family": "dipole layers between amorphous silica and largely crystalline hafnia", "design": {"dopant": "U", "codopant": "Zr", "share": 50}, "added_cations_1e14_per_cm2": {"U": 3.63, "Zr": 3.63}, "method": "Learned potentials made this structure. NEP89 quenched the two films, and PET-MAD relaxed them, and then, with every mass set to 25 u, melted the middle of the stack at 5000 K, held it at 3200 K for 4.5 ps, cooled it to 1400 K in 9 ps and then to 100 K, and relaxed it. r²SCAN at 500 eV (PAW, Γ point, dipole correction) then relaxed it for up to 12 steps, towards 0.12 eV/Å. Atoms tagged 0 stayed where the potentials put them, and those tagged 2 moved as one body. The undoped stacks' and crystalline oxides' values were calculated beforehand in the DFT code, with the same PAW files. A threshold shift is the vacuum step of a blank, which is the same stack with a layer of HfO₂, less this stack's.", "check_against_measurements": "This method missed its check: for six elements, differences between mean shifts were 0.32 V off, where 0.25 was allowed and predicting no change gives 0.44. That supports a large change's direction, and not its size. The other quantities are unchecked. No measured shift was compared for U. No measured shift was compared for Zr.", "limits": "There is no silicon channel, gate metal or fixed charge, and the layer was put at the interface by hand. The potentials have no explicit long-range electrostatics. PET-MAD's energies favour large dipoles more than r²SCAN's do, so it probably exaggerates differences between layers. The slab's free faces can set its gap. The melt's height is fixed by an assumed volume for each oxide, which the added thickness mostly repeats.", "note": "This is one small glass. Its step scatters from glass to glass by 0.6 to 1.2 V, depending on the layer, so only the mean of many is a prediction. A state's shares are as the DFT code divides it among the atoms, and another division would give other shares.", "zero_of_the_shifts": "The blank only adds HfO₂ to HfO₂, which should shift nothing, yet its vacuum step lies 0.26 ± 0.05 V from that of the stack with no layer, for an unknown cause. So the zero of these shifts is unsure by about that much, and those from the blank were mostly more negative than the measured ones. This layer's mean shift is negative from the blank and positive from the stack with no layer, so the calculation doesn't show which way it moves a threshold.", "threshold_shift_of_all_cells_V": {"mean": -0.184, "standard_error": 0.067, "cells": 123, "mean_from_the_stack_with_no_layer": 0.084}, "r2SCAN": {"vacuum_step_hafnia_less_silica_eV": -0.683, "slab_gap_eV": 1.265, "highest_filled_state_shares": {"O": 0.95, "Si": 0.0, "Hf": 0.04, "U": 0.0, "Zr": 0.0}, "lowest_empty_state_shares": {"O": 0.09, "Si": 0.0, "Hf": 0.0, "U": 0.9, "Zr": 0.0}, "threshold_shift_V": -0.977, "largest_force_left_eV_per_angstrom": 0.089, "dopants": {"U": {"effective_coordination_number": 4.82, "oxygen_bond_angstrom": 2.031, "share_of_its_oxygens_on_Si": 0.22, "share_of_its_oxygens_on_Hf": 0.39}, "Zr": {"effective_coordination_number": 5.34, "oxygen_bond_angstrom": 2.083, "share_of_its_oxygens_on_Si": 0.14, "share_of_its_oxygens_on_Hf": 0.57}}, "Si_O_Si_bridges": 43, "oxygens_on_one_Si": 10, "O_O_bonds": 0}, "structure_from_the_learned_potentials": {"cell_angstrom": [10.5, 10.5, 30.0], "elements": "O O O O O O Si O O O O Si O Si O O O O O O Si Si O O O Si O O Si Si O O Si O O O Si Si O O O Si O Si O Si O O O O O Si Si Si O O Si Si O Si O Si O Si O O O Si O O O Si O Hf Hf O O Hf O Hf Hf O O Hf O O Hf O O O O O Hf Hf Hf O O O O O O Hf O Hf O O O Hf O Hf O Hf Hf Hf O O Hf O O O O O O Hf O O O O O O O O Hf O O O Hf Hf O O Hf Hf O O O O O O U Zr O U Zr O O O O O O U O O O O U O O O Zr Zr O O", "tags": "0111001010010010101010111001010000101100101101000110011100100100110111011222112211222222211111112221222212221112211111212111122211211221212221111111111111111111111111111111", "positions_angstrom": [[5.513, 0.102, 5.568], [9.785, 0.6, 9.921], [0.148, 6.462, 12.599], [6.433, 7.016, 10.126], [1.048, 9.253, 6.332], [4.401, 6.578, 8.456], [4.329, 3.225, 9.679], [0.268, 1.223, 5.527], [2.813, 0.962, 12.917], [9.171, 1.807, 7.513], [7.974, 6.078, 5.399], [2.798, 1.174, 11.29], [6.774, 4.021, 6.377], [9.333, 6.546, 8.141], [8.118, 0.218, 11.983], [2.059, 8.61, 8.645], [9.82, 8.822, 11.557], [5.366, 3.629, 8.459], [9.13, 6.561, 9.743], [2.837, 3.448, 9.019], [5.19, 7.646, 9.367], [8.251, 4.642, 6.178], [4.9, 4.157, 10.888], [8.065, 6.966, 12.087], [6.807, 2.402, 11.429], [6.03, 10.327, 8.582], [4.247, 4.987, 6.414], [6.463, 0.197, 10.04], [10.263, 1.562, 8.666], [2.574, 8.71, 10.169], [8.074, 7.434, 7.586], [4.642, 2.486, 6.16], [9.298, 1.867, 5.893], [9.106, 3.44, 5.456], [0.116, 0.519, 12.515], [2.879, 0.58, 6.067], [6.7, 0.813, 11.504], [1.584, 6.219, 11.817], [4.71, 0.629, 8.042], [7.489, 8.835, 5.472], [1.69, 2.336, 11.113], [4.408, 0.924, 6.452], [6.428, 1.649, 18.661], [0.448, 3.457, 15.895], [7.22, 0.104, 7.529], [6.369, 3.946, 11.6], [5.75, 8.758, 8.345], [9.016, 5.047, 7.567], [2.831, 7.26, 6.511], [2.126, 6.22, 15.836], [2.359, 10.23, 10.682], [1.318, 0.357, 6.448], [1.547, 7.996, 7.238], [1.516, 3.516, 10.02], [4.375, 5.0, 15.873], [1.429, 4.95, 10.785], [7.268, 7.373, 6.152], [4.265, 6.544, 6.834], [5.573, 0.257, 12.488], [5.257, 3.793, 6.846], [1.049, 0.831, 7.984], [7.776, 6.311, 10.637], [5.643, 7.14, 6.192], [7.098, 10.354, 5.917], [4.113, 1.767, 10.485], [1.767, 7.579, 10.966], [0.276, 7.023, 7.52], [9.592, 10.438, 11.404], [7.505, 4.743, 10.747], [0.204, 3.056, 9.189], [8.124, 0.929, 5.255], [9.472, 7.595, 12.573], [2.161, 9.865, 21.096], [0.504, 1.902, 24.314], [0.505, 7.157, 24.312], [5.757, 3.055, 24.736], [5.975, 2.277, 20.989], [3.119, 1.641, 17.374], [9.258, 8.307, 24.737], [9.256, 9.742, 23.209], [1.055, 7.22, 18.984], [9.166, 10.134, 21.168], [2.25, 8.305, 24.739], [7.504, 7.158, 24.317], [7.504, 0.653, 22.728], [4.004, 0.653, 22.726], [2.255, 4.491, 23.216], [5.755, 8.306, 24.745], [9.255, 5.864, 24.686], [1.516, 8.284, 14.46], [7.605, 8.438, 16.774], [8.89, 1.843, 19.66], [5.068, 7.41, 18.24], [3.632, 6.11, 20.732], [8.758, 8.208, 18.476], [6.985, 3.336, 16.453], [7.508, 3.379, 22.921], [4.005, 5.904, 22.73], [0.508, 5.896, 22.733], [5.822, 10.026, 21.08], [0.506, 3.37, 22.923], [4.004, 7.155, 24.317], [5.752, 0.615, 24.683], [2.254, 9.74, 23.207], [5.724, 5.004, 21.034], [0.505, 8.62, 22.914], [2.258, 5.863, 24.687], [5.756, 4.496, 23.211], [4.386, 7.899, 20.159], [4.019, 9.881, 20.291], [6.347, 9.841, 15.06], [5.754, 9.743, 23.213], [9.258, 4.493, 23.215], [7.413, 0.82, 20.604], [0.16, 9.148, 19.086], [1.01, 2.064, 19.914], [0.236, 6.866, 15.326], [4.948, 7.62, 16.234], [2.253, 3.052, 24.744], [1.913, 7.047, 20.704], [4.005, 3.378, 22.926], [5.16, 9.464, 18.353], [6.968, 7.092, 19.052], [5.551, 3.489, 19.562], [10.321, 10.145, 15.664], [9.254, 0.612, 24.681], [4.006, 8.626, 22.928], [0.504, 0.646, 22.729], [7.759, 9.885, 18.992], [3.929, 3.215, 18.268], [7.504, 5.905, 22.733], [7.188, 5.97, 15.406], [0.674, 3.931, 20.266], [9.255, 3.054, 24.741], [5.753, 5.864, 24.685], [2.865, 7.14, 18.079], [7.505, 1.909, 24.31], [2.996, 5.042, 17.349], [7.504, 8.627, 22.926], [2.253, 0.61, 24.679], [4.004, 1.905, 24.312], [0.421, 0.218, 20.439], [9.34, 4.473, 21.036], [2.532, 0.713, 15.63], [5.371, 7.216, 13.703], [8.126, 0.928, 16.738], [5.072, 2.356, 14.322], [4.15, 8.364, 10.366], [4.543, 0.55, 14.288], [3.347, 7.212, 14.542], [1.984, 3.367, 16.564], [6.758, 7.793, 14.94], [6.003, 4.228, 15.078], [3.081, 0.435, 18.869], [3.854, 9.296, 14.227], [6.378, 4.413, 13.113], [4.492, 5.48, 18.89], [2.426, 4.422, 21.084], [10.496, 4.88, 15.272], [0.955, 0.231, 14.374], [9.439, 6.79, 19.73], [0.398, 2.246, 14.813], [9.19, 7.86, 14.162], [2.734, 6.124, 12.939], [6.576, 10.494, 17.311], [10.211, 7.356, 17.17], [1.228, 5.099, 18.711], [7.366, 4.257, 19.077], [8.285, 2.716, 17.9], [7.78, 5.707, 20.46], [10.033, 3.193, 17.21], [4.835, 0.992, 16.56]]}, "structure_after_r2SCAN": {"cell_angstrom": [10.5, 10.5, 30.0], "elements": "O O O O O O Si O O O O Si O Si O O O O O O Si Si O O O Si O O Si Si O O Si O O O Si Si O O O Si O Si O Si O O O O O Si Si Si O O Si Si O Si O Si O Si O O O Si O O O Si O Hf Hf O O Hf O Hf Hf O O Hf O O Hf O O O O O Hf Hf Hf O O O O O O Hf O Hf O O O Hf O Hf O Hf Hf Hf O O Hf O O O O O O Hf O O O O O O O O Hf O O O Hf Hf O O Hf Hf O O O O O O U Zr O U Zr O O O O O O U O O O O U O O O Zr Zr O O", "tags": "0111001010010010101010111001010000101100101101000110011100100100110111011222112211222222211111112221222212221112211111212111122211211221212221111111111111111111111111111111", "positions_angstrom": [[5.513, 0.102, 5.568], [9.788, 0.607, 9.917], [0.246, 6.503, 12.612], [6.461, 7.057, 10.158], [1.048, 9.253, 6.332], [4.401, 6.578, 8.456], [4.332, 3.231, 9.671], [0.268, 1.223, 5.527], [2.905, 0.958, 12.898], [9.171, 1.807, 7.513], [7.974, 6.078, 5.399], [2.837, 1.173, 11.262], [6.774, 4.021, 6.377], [9.333, 6.546, 8.141], [8.169, 0.262, 11.995], [2.059, 8.61, 8.645], [9.823, 8.83, 11.496], [5.366, 3.629, 8.459], [9.16, 6.58, 9.739], [2.837, 3.448, 9.019], [5.208, 7.642, 9.366], [8.251, 4.642, 6.178], [4.905, 4.159, 10.885], [8.157, 6.906, 12.089], [6.838, 2.411, 11.332], [6.03, 10.327, 8.582], [4.247, 4.987, 6.414], [6.5, 0.158, 10.038], [10.263, 1.562, 8.666], [2.599, 8.713, 10.155], [8.074, 7.434, 7.586], [4.642, 2.486, 6.16], [9.298, 1.867, 5.893], [9.106, 3.44, 5.456], [0.186, 0.504, 12.5], [2.879, 0.58, 6.067], [6.757, 0.826, 11.469], [1.674, 6.232, 11.826], [4.71, 0.629, 8.042], [7.489, 8.835, 5.472], [1.728, 2.334, 11.122], [4.408, 0.924, 6.452], [6.713, 1.857, 18.474], [0.753, 3.556, 15.722], [7.22, 0.104, 7.529], [6.412, 3.955, 11.511], [5.75, 8.758, 8.345], [9.016, 5.047, 7.567], [2.831, 7.26, 6.511], [2.306, 6.379, 15.836], [2.387, 10.231, 10.672], [1.318, 0.357, 6.448], [1.547, 7.996, 7.238], [1.53, 3.515, 10.036], [4.554, 5.226, 15.696], [1.485, 4.944, 10.822], [7.268, 7.373, 6.152], [4.265, 6.544, 6.834], [5.628, 0.306, 12.476], [5.257, 3.793, 6.846], [1.049, 0.831, 7.984], [7.806, 6.317, 10.622], [5.643, 7.14, 6.192], [7.098, 10.354, 5.917], [4.144, 1.766, 10.463], [1.806, 7.582, 10.956], [0.276, 7.023, 7.52], [9.636, 10.452, 11.405], [7.513, 4.749, 10.618], [0.213, 3.05, 9.212], [8.124, 0.929, 5.255], [9.546, 7.607, 12.529], [2.58, 9.965, 21.012], [0.934, 2.039, 24.214], [0.934, 7.294, 24.213], [6.186, 3.192, 24.636], [6.374, 2.429, 20.846], [3.329, 1.8, 17.362], [9.688, 8.444, 24.637], [9.685, 9.879, 23.109], [1.4, 7.364, 18.93], [9.602, 10.325, 21.041], [2.679, 8.442, 24.639], [7.934, 7.296, 24.218], [7.933, 0.79, 22.628], [4.433, 0.79, 22.626], [2.684, 4.628, 23.116], [6.184, 8.444, 24.645], [9.684, 6.002, 24.586], [1.697, 8.365, 14.375], [7.791, 8.562, 16.71], [9.163, 2.078, 19.493], [5.427, 7.569, 18.176], [4.032, 6.249, 20.65], [9.084, 8.348, 18.39], [7.174, 3.512, 16.349], [7.937, 3.516, 22.821], [4.434, 6.041, 22.631], [0.937, 6.033, 22.633], [6.267, 10.153, 20.972], [0.936, 3.507, 22.824], [4.433, 7.292, 24.217], [6.181, 0.752, 24.583], [2.683, 9.877, 23.108], [6.11, 5.146, 20.931], [0.934, 8.757, 22.814], [2.687, 6.0, 24.587], [6.186, 4.633, 23.112], [4.744, 8.06, 20.067], [4.437, 10.051, 20.238], [6.567, 10.014, 14.991], [6.184, 9.88, 23.114], [9.688, 4.63, 23.115], [7.828, 0.975, 20.524], [0.547, 9.281, 18.977], [1.348, 2.212, 19.787], [0.435, 6.953, 15.23], [5.209, 7.754, 16.159], [2.682, 3.189, 24.644], [2.293, 7.173, 20.605], [4.434, 3.515, 22.827], [5.498, 9.64, 18.275], [7.321, 7.252, 18.995], [5.891, 3.657, 19.446], [10.487, 10.218, 15.548], [9.683, 0.749, 24.581], [4.435, 8.764, 22.828], [0.933, 0.783, 22.63], [8.131, 10.074, 18.858], [4.212, 3.38, 18.17], [7.933, 6.042, 22.633], [7.385, 6.114, 15.295], [1.061, 4.074, 20.229], [9.684, 3.192, 24.641], [6.182, 6.002, 24.586], [3.209, 7.258, 18.008], [7.934, 2.046, 24.21], [3.273, 5.19, 17.29], [7.933, 8.764, 22.827], [2.683, 0.747, 24.58], [4.433, 2.042, 24.212], [0.882, 0.33, 20.342], [9.725, 4.627, 20.936], [2.684, 0.826, 15.642], [5.564, 7.312, 13.652], [8.392, 1.112, 16.588], [5.2, 2.461, 14.245], [4.172, 8.372, 10.362], [4.702, 0.652, 14.309], [3.554, 7.266, 14.508], [2.271, 3.522, 16.424], [6.948, 7.948, 14.875], [6.179, 4.369, 14.967], [3.411, 0.598, 18.853], [4.021, 9.394, 14.316], [6.524, 4.46, 13.007], [4.868, 5.633, 18.781], [2.853, 4.558, 20.974], [10.784, 4.961, 15.078], [1.181, 0.281, 14.311], [9.792, 6.975, 19.674], [0.688, 2.309, 14.67], [9.311, 7.955, 14.106], [2.845, 6.174, 12.932], [6.876, 10.696, 17.221], [10.426, 7.46, 17.07], [1.531, 5.222, 18.636], [7.702, 4.446, 18.954], [8.58, 2.928, 17.769], [8.156, 5.853, 20.385], [10.321, 3.289, 17.014], [5.022, 1.142, 16.502]]}, "run_times": ["melt and quench of 2 cells with the learned potential PET-MAD, 64 runs (172 atoms): 4,223 to 6,069 s each on 4 vCPUs (AMD EPYC).", "r²SCAN relaxation, 127 runs (172 atoms): 439 to 5,403 s each on 16 vCPUs (AMD EPYC, Intel Xeon).", "HSE06 single point, 4 runs (172 atoms): 706 to 1,193 s each on 16 vCPUs (AMD EPYC, Intel Xeon)."]}